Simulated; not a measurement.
{"title": "On ZnF₂(110), one Zn atom takes 2 THF", "sort": "ligand addition", "process": "A model of a step in thermal atomic layer etching. Materials and reagents are varied systematically, so this pair needn't be a known or workable etch.", "surface": "ZnF₂(110). The reacting atom is one of the top Zn atoms, chosen for its low coordination. It starts with 5 F as neighbours, of which no F is terminal.", "notation": "Each energy is that of its equation's right side less the left, so it's negative where energy is released. What isn't in square brackets is a gas. THF is tetrahydrofuran.", "series": [{"series": "On fluorides and fluorinated surfaces, a metal atom takes 2 THF", "what_changes": "the surface", "here": "ZnF₂(110)"}, {"series": "On ZnF₂(110), one Zn atom takes 2 of a neutral base", "what_changes": "the ligand", "here": "THF"}, {"series": "On ZnF₂(110), one Zn atom takes one THF after another", "what_changes": "their number", "here": 2}], "method": {"slab": "The slab was cut from the crystal, at r²SCAN+rVV10's lattice, as a stoichiometric and nonpolar one whose ending the learned potential PET-MAD chose. Both its sides were relaxed in r²SCAN+rVV10 before its lowest atoms were held. For this record DFT relaxed all but the 40 held atoms of the slab's 144 (Zn₄₈F₉₆), in a periodic cell of 13.24 by 14.13 Å at 62° (1.65 nm²) that is 30 Å high.", "dft": "Plane-wave PAW DFT in our DFT code, with a cutoff of 570 eV (around which the plane waves fade out), the Γ point alone, Gaussian smearing of 0.02 eV and a dipole correction. Each gas is one molecule in a box, at the same cutoff. Structures were converged on r²SCAN+rVV10's own forces, to 0.03 eV/Å unless a doubt says otherwise, by our optimiser, in which a learned potential only chooses the next point. Each energy is then a single point with a search for lower electronic states, magnetic ones included. The values in HSE06-D3(BJ), rev-vdW-DF2, RPBE and ωB97M-V are such single points on r²SCAN+rVV10's structures, and not those methods' own minima or saddles. RPBE has no dispersion term, so can put a state that dispersion binds, as it does a large adsorbed molecule, far too high.", "search": "Each changed surface was searched with the potential PET-MAD-S 1.6, learned from r²SCAN without spin, with D3(BJ) added, in 144 to 624 relaxations from random starts, short hot dynamics, ligands placed anew and hops of anions. Only forms in which every ligand is whole and bonded to the reacting atom, and no other metal atom has moved by over 1.6 Å, were counted. Those counts include a deeper search, from new starts and with more moves of anions, for the surface without its Zn atom and 2 F. The vacancy was also searched without the limit on moves. Molecules' shapes and spins were searched with the learned potential OrbMol-v2. DFT relaxed the lowest one or few of each, and its own lowest is given. A lower form may exist.", "crystal": "The bulk crystal is ZnF₂ in the space group P4_2/mnm, relaxed in r²SCAN+rVV10, with a 5×5×7 mesh of k-points."}, "known_errors": ["This sort of step hasn't been checked against measurements on surfaces.", "A search with twice the effort and another seed led DFT to a form of one of the changed surfaces over 0.1 eV lower in 11 of 46 repeated cases (by up to 1.33 eV). Those repeats were made without any deeper search. On halides, slabs with 1.5 to 2.1 times the atoms changed 12 cases' energies by 0.076 eV on average (2.1% of their mean size), and by at most 0.22. VASP, on the same structures and where it found the same total moments, changed 26 cases' energies by 0.035 eV on average (1.3% of their mean size), and by at most 0.18. A finer k-mesh changed 24 cases' energies by 0.007 eV on average (0.2% of their mean size), and by at most 0.08.", "With two or more ligands on the atom, one search alone can miss a far lower form. ", "Molecules and crystals passed our check of the changes between like cases, against measured or tabulated enthalpies, which include the vibrations that these energies lack. r²SCAN+rVV10's mean errors, with their shares of the enthalpies' mean size, were 0.17 eV (5%) for 19 sublimations of halides, 0.10 eV (9%) for 13 gaseous dimers and adducts, 0.31 eV (33%) for 9 gas reactions that each exchange two to four F for Cl (half of it from InF₃ alone) and 0.33 eV (35%) for 4 reactions that form gaseous acetylacetonates. In the first two groups its values mostly lie above the enthalpies. On r²SCAN+rVV10's structures the four shares were 4, 8, 50 and 52% in HSE06-D3(BJ); 11, 10, 39 and 46% in rev-vdW-DF2; 43, 42, 41 and 53% in RPBE; 4, 5, 35 and 24% in ωB97M-V.", "Energies are electronic ones, extrapolated to no smearing, with no zero-point, thermal or entropy terms and no spin–orbit coupling. They hold for this slab and coverage, and the slab's size wasn't varied for this case.", "These are differences between minima. No barrier was calculated, nor any decomposition of the ligands, and each gas is the one written molecule, though some would condense or form larger ones."], "values": [{"quantity": "energy for the atom to leave as its plain halide", "definition": "[the starting surface] → [the surface without its Zn atom and 2 F] + ZnF₂", "eV": {"r²SCAN+rVV10": 4.03, "HSE06-D3(BJ)": 3.59, "rev-vdW-DF2": 3.09, "RPBE": 1.83, "ωB97M-V": 3.85}, "agreement": "The 4 methods with dispersion agree on the sign, and span 0.94 eV, or 23% of r²SCAN+rVV10's value. RPBE, without dispersion, has the same sign as r²SCAN+rVV10."}, {"quantity": "energy of the whole removal from this site", "definition": "[the starting surface] + 2 THF → [the surface without its Zn atom and 2 F] + ZnF₂(THF)₂", "eV": {"r²SCAN+rVV10": 2.28, "HSE06-D3(BJ)": 2.08, "rev-vdW-DF2": 1.71, "RPBE": 1.16, "ωB97M-V": 2.19}, "agreement": "The 4 methods with dispersion agree on the sign, and span 0.57 eV, or 25% of r²SCAN+rVV10's value. RPBE, without dispersion, has the same sign as r²SCAN+rVV10."}, {"quantity": "energy of the vacancy's healing", "definition": "[the surface without its Zn atom and 2 F] → [the surface without its Zn atom and 2 F, with its other metal atoms free to change sites]", "eV": {"HSE06-D3(BJ)": -0.65, "rev-vdW-DF2": -0.64, "RPBE": -0.57, "ωB97M-V": -0.68}}, {"quantity": "energy of the whole removal from the bulk crystal", "definition": "[one Zn atom's share of the bulk crystal] + 2 THF → ZnF₂(THF)₂", "eV": {"r²SCAN+rVV10": 1.1, "HSE06-D3(BJ)": 1.07, "rev-vdW-DF2": 0.78, "RPBE": 0.61, "ωB97M-V": 1.06}, "agreement": "The 4 methods with dispersion agree on the sign, and span 0.32 eV, or 29% of r²SCAN+rVV10's value. RPBE, without dispersion, has the same sign as r²SCAN+rVV10."}], "notes": ["In 144 relaxations, from the site as it was prepared, the potential found no minimum for the Zn atom with 2 THF on it, or for a state on the way to it. Most often a ligand was no longer bonded to the reacting atom. So the values that need it aren't given.", "The energies of leaving and removal are to the vacancy at the atom's own site. Adding the energy of healing gives them once its neighbours have moved."], "states": {"about": "All of these are r²SCAN+rVV10's, unless a key names another method. An atom's number is its place in the cell, and a bonded neighbour is any atom within about 1.3 times the sum of the covalent radii. A slab's gap and edges are those of the whole thin slab at its k-points, surface states and underside included, so they aren't the material's own. Where a molecule has no bound empty level, its LUMO is a state of its box. The dipole is the whole cell's, and is positive where its positive end is on top. Numbers differ from state to state. Positions are those of the reacting atom, its ligands and their bonded neighbours, or of the atoms around a vacancy, with the vacuum along +z.", "each": [{"state": "the starting surface", "formula": "Zn₄₈F₉₆", "bonded_neighbours_Å": {"Zn43": "F87 1.96, F100 2.00, F120 2.00, F97 2.00, F123 2.00"}, "bonds_that_tie_it_to_the_surface_Å": {"Zn43": [1.96, 2.0, 2.0, 2.0, 2.0]}, "bader_charges_e": {"Zn43": 1.52}, "gap_eV": {"r²SCAN+rVV10": 3.79, "HSE06-D3(BJ)": 5.55}, "band_edges_from_the_vacuum_eV": {"r²SCAN+rVV10": {"highest_filled": -8.34, "lowest_empty": -4.55}, "HSE06-D3(BJ)": {"highest_filled": -9.63, "lowest_empty": -4.08}}, "dipole_e_Å": -0.05, "positions_Å": "Zn43 9.98 6.24 13.81; F87 9.83 6.24 11.85; F97 11.22 4.68 13.87; F100 11.22 7.80 13.88; F120 8.77 4.68 14.12; F123 8.77 7.80 14.12"}, {"state": "the surface with 1 THF on its Zn atom", "formula": "Zn₄₈C₄H₈OF₉₆", "other_starts_relaxed_by_dft_lie_higher_by_eV": [0.03, 0.05], "bonded_neighbours_Å": {"Zn43": "O145 2.00, F87 2.03, F100 2.06, F120 2.06, F123 2.06, F97 2.07"}, "bonds_that_tie_it_to_the_surface_Å": {"Zn43": [2.03, 2.06, 2.06, 2.06, 2.07]}, "ligands'_bonds_to_metal_atoms_Å": ["THF: O145–Zn43 2.00"], "rise_from_its_starting_place_Å": 0.14, "bader_charges_e": {"Zn43": 1.52, "O145": -1.1, "sum over the ligands": 0.11}, "gap_eV": {"r²SCAN+rVV10": 3.48, "HSE06-D3(BJ)": 4.84}, "dipole_e_Å": 0.71}, {"state": "THF", "formula": "C₄H₈O", "bader_charges_e": {"O1": -1.09}}, {"state": "the surface without its Zn atom and 2 F", "formula": "Zn₄₇F₉₄", "other_starts_relaxed_by_dft_lie_higher_by_eV": [0.1, 0.11], "bonded_neighbours_Å": {"F86": "Zn15 1.92, Zn17 1.93", "F96": "Zn42 1.90, Zn22 1.92", "F99": "Zn24 1.90, Zn43 1.91", "F119": "Zn42 1.91, Zn36 1.92", "Zn43": "F128 1.88, F99 1.91, F90 1.99, F124 2.08, F102 2.10", "Zn36": "F131 1.91, F119 1.92, F121 1.96, F118 2.06, F120 2.14", "Zn38": "F128 1.93, F132 1.93, F131 1.95, F123 2.15, F122 2.17, F121 2.22", "Zn22": "F127 1.92, F96 1.92, F97 1.97, F94 2.00, F95 2.18"}, "gap_eV": {"r²SCAN+rVV10": 3.79, "HSE06-D3(BJ)": 5.56}, "dipole_e_Å": 0.13, "positions_Å": "Zn22 13.20 4.50 13.74; Zn36 6.74 4.86 13.82; Zn38 6.72 7.88 14.09; Zn43 10.00 9.27 13.84; F86 9.79 6.23 11.87; F96 11.29 4.52 13.95; F99 11.41 7.98 13.91; F119 8.34 4.06 14.52"}, {"state": "ZnF₂(THF)₂", "formula": "ZnC₈H₁₆O₂F₂", "other_starts_relaxed_by_dft_lie_higher_by_eV": [0.06], "bonded_neighbours_Å": {"Zn1": "F2 1.81, F3 1.81, O4 2.10, O17 2.10"}, "bader_charges_e": {"Zn1": 1.4, "F2": -0.77, "F3": -0.77, "O4": -1.09, "O17": -1.09}, "homo_lumo_gap_eV": {"r²SCAN+rVV10": 6.06, "HSE06-D3(BJ)": 7.07}, "positions_Å": "Zn1 10.04 9.86 9.02; F2 9.86 10.72 10.60; F3 10.86 9.89 7.41; O4 10.58 7.94 9.69; C5 11.70 7.39 8.95; C6 12.93 8.02 9.59; C7 12.47 8.36 11.03; C8 11.01 7.93 11.07; H9 11.56 7.66 7.91; H10 11.68 6.30 9.08; H11 13.79 7.35 9.57; H12 13.20 8.93 9.05; H13 12.55 9.43 11.22; H14 13.06 7.84 11.79; H15 10.89 6.90 11.44; H16 10.36 8.61 11.61; O17 8.04 9.71 8.43; C18 7.84 10.05 7.04; C19 7.80 11.57 7.01; C20 7.32 11.96 8.43; C21 7.17 10.62 9.16; H22 6.88 9.61 6.73; H23 8.66 9.61 6.48; H24 8.81 11.95 6.83; H25 7.15 11.94 6.23; H26 8.07 12.58 8.94; H27 6.38 12.51 8.42; H28 6.15 10.23 9.09; H29 7.52 10.64 10.19"}, {"state": "ZnF₂", "formula": "ZnF₂", "bonded_neighbours_Å": {"Zn1": "F3 1.71, F2 1.71"}, "bader_charges_e": {"Zn1": 1.36, "F3": -0.68}}, {"state": "the surface without its Zn atom and 2 F, with its other metal atoms free to change sites", "formula": "Zn₄₇F₉₄", "other_starts_relaxed_by_dft_lie_higher_by_eV": [0.11], "bonded_neighbours_Å": {"Zn38": "F122 1.93, F86 1.97, F96 2.01, F120 2.03, F131 2.03", "F86": "Zn38 1.97, Zn15 2.03, Zn17 2.03", "F96": "Zn42 1.98, Zn38 2.01, Zn22 2.12", "F120": "Zn24 2.03, Zn43 2.03, Zn38 2.03", "Zn43": "F122 1.93, F90 1.97, F101 2.01, F120 2.03, F123 2.03", "Zn42": "F82 1.96, F96 1.98, F115 2.00, F93 2.01, F131 2.02", "Zn24": "F128 1.94, F127 1.94, F120 2.03, F98 2.03, F99 2.14, F97 2.14", "Zn36": "F119 1.88, F130 1.91, F117 2.01, F118 2.07, F131 2.07"}, "gap_eV": {"r²SCAN+rVV10": 3.79, "HSE06-D3(BJ)": 5.55}, "dipole_e_Å": 0.3}]}, "run_times": ["r²SCAN+rVV10 relaxation in our DFT code, with the learned potential PET-MAD choosing the steps, 9 runs (141 to 157 atoms): 34 to 224 s each on 16 vCPUs (AMD EPYC, Intel Xeon).", "r²SCAN+rVV10 single point in our DFT code, with a search for lower electronic states, 9 runs (141 to 157 atoms): 64 to 218 s each on 16 vCPUs (AMD EPYC, Intel Xeon, Intel Xeon 6975P-C).", "search for low forms with the learned potential PET-MAD and D3(BJ), 5 runs (141 to 157 atoms): 1,613 to 4,785 s each on 16 vCPUs (AMD EPYC, Intel Xeon).", "search for low forms with the learned potential PET-MAD and D3(BJ), 2 runs (141 to 144 atoms): 1,988 to 2,667 s each on 32 vCPUs (AMD EPYC, Intel Xeon).", "rev-vdW-DF2 single point in our DFT code, with a search for lower electronic states, 4 runs (141 to 157 atoms): 45 to 262 s each on 16 vCPUs (AMD EPYC, Intel Xeon).", "RPBE single point in our DFT code, with a search for lower electronic states, 4 runs (141 to 157 atoms): 33 to 100 s each on 16 vCPUs (AMD EPYC, Intel Xeon).", "HSE06-D3(BJ) single point in our DFT code, with a search for lower electronic states, 2 runs (141 to 144 atoms): 16 to 18 s each on one H200.", "ωB97M-V single point in our DFT code, with a search for lower electronic states, 2 runs (141 to 144 atoms): 42 to 44 s each on one H200.", "HSE06-D3(BJ) single point in our DFT code, with a search for lower electronic states, 2 runs (141 to 157 atoms): 18 to 21 s each on one H100.", "ωB97M-V single point in our DFT code, with a search for lower electronic states, 2 runs (141 to 157 atoms): 42 to 64 s each on one H100.", "search for a molecule's low forms with the learned potential OrbMol-v2, 3 runs (3 to 29 atoms): 10 to 151 s each on 8 vCPUs (AMD EPYC, Intel Xeon).", "r²SCAN+rVV10 relaxation of a molecule in our DFT code, with the learned potential OrbMol-v2 choosing the steps, 4 runs (3 to 29 atoms): 16 to 144 s each on 16 vCPUs (AMD EPYC, Intel Xeon).", "r²SCAN+rVV10 single point of a molecule in our DFT code, with a search for lower electronic states, 2 runs (3 to 13 atoms): 30 to 41 s each on 8 vCPUs (AMD EPYC).", "rev-vdW-DF2 single point of a molecule in our DFT code, with a search for lower electronic states, 2 runs (3 to 13 atoms): 16 to 26 s each on 8 vCPUs (AMD EPYC).", "RPBE single point of a molecule in our DFT code, with a search for lower electronic states, 2 runs (3 to 13 atoms): 10 to 13 s each on 8 vCPUs (AMD EPYC).", "HSE06-D3(BJ) single point of a molecule in our DFT code, with a search for lower electronic states, 2 runs (3 to 13 atoms): 22 to 38 s each on 8 vCPUs (AMD EPYC).", "a run of our DFT code that needed more memory (13 atoms): 41 s on 8 vCPUs (AMD EPYC).", "ωB97M-V single point of a molecule in our DFT code, with a search for lower electronic states (13 atoms): 18 s on one H200.", "r²SCAN+rVV10 single point of a molecule in our DFT code, with a search for lower electronic states, 2 runs (29 atoms): 58 to 74 s each on 16 vCPUs (AMD EPYC).", "rev-vdW-DF2 single point of a molecule in our DFT code, with a search for lower electronic states (29 atoms): 65 s on 16 vCPUs (Intel Xeon).", "RPBE single point of a molecule in our DFT code, with a search for lower electronic states (29 atoms): 22 s on 16 vCPUs (AMD EPYC).", "HSE06-D3(BJ) single point of a molecule in our DFT code, with a search for lower electronic states (29 atoms): 134 s on 16 vCPUs (AMD EPYC).", "ωB97M-V single point of a molecule in our DFT code, with a search for lower electronic states (29 atoms): 271 s on 16 vCPUs (AMD EPYC).", "ωB97M-V single point of a molecule in our DFT code, with a search for lower electronic states (3 atoms): 60 s on 8 vCPUs (AMD EPYC).", "r²SCAN+rVV10 single point of the bulk crystal in our DFT code, with a search for lower electronic states (6 atoms): 3 s on 16 vCPUs (AMD EPYC).", "rev-vdW-DF2 single point of the bulk crystal in our DFT code, with a search for lower electronic states (6 atoms): 4 s on 16 vCPUs (AMD EPYC).", "RPBE single point of the bulk crystal in our DFT code, with a search for lower electronic states (6 atoms): 3 s on 16 vCPUs (AMD EPYC).", "HSE06-D3(BJ) single point of the bulk crystal in our DFT code, with a search for lower electronic states (6 atoms): 47 s on 16 vCPUs (AMD EPYC).", "ωB97M-V single point of the bulk crystal in our DFT code, with a search for lower electronic states (6 atoms): 15 s on one H200."]}